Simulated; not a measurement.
{"material": "amorphous Al₀.₈Sc₀.₂O₁.₅ on GaN", "family": "amorphous insulators on GaN and silicon carbide", "design": {"channel": "GaN", "host": "Al", "guest": "Sc", "share": 0.2, "nitrogen": 0}, "what": "one periodic stack of amorphous Al₀.₈Sc₀.₂O₁.₅ and GaN(0001), with two interfaces", "formula": "Al40Ga120Sc10H18N120O84", "method": "Quenched from the melt with the learned potential PET-MAD, and partly relaxed in r²SCAN with the channel's inner planes held. The barriers use this stack's line-up, HSE06 edges for the channel, and dielectric-dependent PBE0 edges for the vibrating glass. The channel is two mirrored halves, whose backs are capped with hydrogen and face each other across a gap.", "check_against_measurements": {"summary": "Barriers for holes were compared with 18 photoemission values from three groups, mostly of simple oxides on GaN. A change of insulator within one group's values was 0.63 eV off, against 1.03 eV for predicting no change, but among the metal oxides alone it was hardly better than predicting no change. Barriers for electrons failed the same check (1.6 eV off, no better than no change), and oxynitrides, the interface's own dipole and the other properties are unchecked.", "properties": {"barrier for holes": {"bar": "missed, with an error in a change of 0.63 eV, where 0.5 was allowed and predicting no change gives 1.03", "least_change_taken_as_resolved": "0.65 eV"}}, "failed": {"barrier for electrons": "an error in a change of 1.63 eV, against a bar of 0.50 and 1.60 for predicting no change"}}, "known_limit": "Against 12 measured cases on GaN and SiC, ten of this method's conduction edges were within about 0.8 eV, as often high as low. MgO's was about 3 eV too low, and that of an oxide of Al and Ti 1.5 eV too high. So a change in the barrier for electrons between insulators was no better than predicting none.", "caveats": ["By our own rule, a cell is partly crystallised if its cations' strongest Bragg peak is over half a perfect crystal's. Glassy ones have 0.15 to 0.4 of it, and some lie between.", "The hybrid's gaps of these glasses can miss those of real films by about 2 eV either way. Silica's is 9.9 eV against a measured 8.9 (Afanas'ev and Stesmans, 2000), and MgO's barriers on GaN are 2.3 eV for holes and 0.1 for electrons, against a measured 1.2 and 2.8 (Supardan and colleagues, 2019)."], "against_photoemission": "This very pair wasn't compared. In the check's Al₂O₃ on GaN, the insulator's conduction edge over the channel's valence edge is 0.13 eV above the median of 3 series of measurements (whose values span 0.8 eV), and the barrier for holes is within 0.1 eV of the median of 2 series of measurements (whose values span 0.8 eV). This design may miss by another amount.", "quench_ps": 13.8, "partly_crystallised": false, "strongest_bragg_peak_of_the_cations": 0.217, "barriers_ev": {"electrons": 2.343, "holes": 1.486}, "r2scan_gap_at_one_k_point_ev": 1.88, "largest_force_left_ev_angstrom": 0.092, "structure_from_learned_potential": {"lattice_angstrom": [[9.567, 5.524, 0.0], [-9.567, 5.524, 0.0], [0.0, 0.0, 45.581]], "sites_fractional": [["Ga", 0.0027, 0.4959, 0.6144], ["Ga", 0.168, 0.8286, 0.6153], ["Ga", 0.9955, 0.9951, 0.6149], ["Ga", 0.1749, 0.3342, 0.6134], ["Ga", 0.3345, 0.6613, 0.6137], ["Ga", 0.3381, 0.1636, 0.6154], ["Ga", 0.4993, 0.4964, 0.6168], ["Ga", 0.6639, 0.8289, 0.6161], ["Ga", 0.506, 0.0014, 0.6154], ["Ga", 0.6696, 0.3332, 0.614], ["Ga", 0.8398, 0.6663, 0.6166], ["Ga", 0.8409, 0.1698, 0.6128], ["N", 0.1682, 0.6638, 0.6012], ["N", 0.3355, 0.9945, 0.6016], ["N", 0.1674, 0.161, 0.6023], ["N", 0.3394, 0.4996, 0.5998], ["N", 0.5007, 0.832, 0.6016], ["N", 0.5029, 0.3331, 0.6011], ["N", 0.6702, 0.664, 0.6033], ["N", 0.8304, 0.9968, 0.6014], ["N", 0.6708, 0.1669, 0.6005], ["N", 0.8372, 0.5, 0.6013], ["N", 0.0034, 0.8323, 0.6013], ["N", 0.0071, 0.3335, 0.5997], ["Ga", 0.1669, 0.6665, 0.5584], ["Ga", 0.3335, 0.9991, 0.5587], ["Ga", 0.1668, 0.1655, 0.5588], ["Ga", 0.3346, 0.5001, 0.5578], ["Ga", 0.5004, 0.8335, 0.5586], ["Ga", 0.5003, 0.3338, 0.5585], ["Ga", 0.667, 0.6658, 0.5595], ["Ga", 0.8326, 0.9991, 0.5584], ["Ga", 0.6667, 0.1666, 0.558], ["Ga", 0.8339, 0.5004, 0.5585], ["Ga", 0.0004, 0.8328, 0.5586], ["Ga", 0.001, 0.3338, 0.5576], ["N", 0.0, 0.5, 0.5445], ["N", 0.1667, 0.8333, 0.5445], ["N", 0.0, 0.0, 0.5445], ["N", 0.1667, 0.3333, 0.5445], ["N", 0.3333, 0.6667, 0.5445], ["N", 0.3333, 0.1667, 0.5445], ["N", 0.5, 0.5, 0.5445], ["N", 0.6667, 0.8333, 0.5445], ["N", 0.5, 0.0, 0.5445], ["N", 0.6667, 0.3333, 0.5445], ["N", 0.8333, 0.6667, 0.5445], ["N", 0.8333, 0.1667, 0.5445], ["Ga", 0.0, 0.5, 0.5016], ["Ga", 0.1667, 0.8333, 0.5016], ["Ga", 0.0, 0.0, 0.5016], ["Ga", 0.1667, 0.3333, 0.5016], ["Ga", 0.3333, 0.6667, 0.5016], ["Ga", 0.3333, 0.1667, 0.5016], ["Ga", 0.5, 0.5, 0.5016], ["Ga", 0.6667, 0.8333, 0.5016], ["Ga", 0.5, 0.0, 0.5016], ["Ga", 0.6667, 0.3333, 0.5016], ["Ga", 0.8333, 0.6667, 0.5016], ["Ga", 0.8333, 0.1667, 0.5016], ["N", 0.1667, 0.6667, 0.4876], ["N", 0.3333, 1.0, 0.4876], ["N", 0.1667, 0.1667, 0.4876], ["N", 0.3333, 0.5, 0.4876], ["N", 0.5, 0.8333, 0.4876], ["N", 0.5, 0.3333, 0.4876], ["N", 0.6667, 0.6667, 0.4876], ["N", 0.8333, 1.0, 0.4876], ["N", 0.6667, 0.1667, 0.4876], ["N", 0.8333, 0.5, 0.4876], ["N", 0.0, 0.8333, 0.4876], ["N", 1.0, 0.3333, 0.4876], ["Ga", 0.1667, 0.6667, 0.4446], ["Ga", 0.3333, 1.0, 0.4446], ["Ga", 0.1667, 0.1667, 0.4446], ["Ga", 0.3333, 0.5, 0.4446], ["Ga", 0.5, 0.8333, 0.4446], ["Ga", 0.5, 0.3333, 0.4446], ["Ga", 0.6667, 0.6667, 0.4446], ["Ga", 0.8333, 1.0, 0.4446], ["Ga", 0.6667, 0.1667, 0.4446], ["Ga", 0.8333, 0.5, 0.4446], ["Ga", 0.0, 0.8333, 0.4446], ["Ga", 1.0, 0.3333, 0.4446], ["N", 0.0, 0.5, 0.4306], ["N", 0.1667, 0.8333, 0.4306], ["N", 0.0, 0.0, 0.4306], ["N", 0.1667, 0.3333, 0.4306], ["N", 0.3333, 0.6667, 0.4306], ["N", 0.3333, 0.1667, 0.4306], ["N", 0.5, 0.5, 0.4306], ["N", 0.6667, 0.8333, 0.4306], ["N", 0.5, 0.0, 0.4306], ["N", 0.6667, 0.3333, 0.4306], ["N", 0.8333, 0.6667, 0.4306], ["N", 0.8333, 0.1667, 0.4306], ["Ga", 0.0, 0.5, 0.3876], ["Ga", 0.1667, 0.8333, 0.3876], ["Ga", 0.0, 0.0, 0.3876], ["Ga", 0.1667, 0.3333, 0.3876], ["Ga", 0.3333, 0.6667, 0.3876], ["Ga", 0.3333, 0.1667, 0.3876], ["Ga", 0.5, 0.5, 0.3876], ["Ga", 0.6667, 0.8333, 0.3876], ["Ga", 0.5, 0.0, 0.3876], ["Ga", 0.6667, 0.3333, 0.3876], ["Ga", 0.8333, 0.6667, 0.3876], ["Ga", 0.8333, 0.1667, 0.3876], ["N", 0.1667, 0.6667, 0.3736], ["N", 0.3333, 1.0, 0.3736], ["N", 0.1667, 0.1667, 0.3736], ["N", 0.3333, 0.5, 0.3736], ["N", 0.5, 0.8333, 0.3736], ["N", 0.5, 0.3333, 0.3736], ["N", 0.6667, 0.6667, 0.3736], ["N", 0.8333, 1.0, 0.3736], ["N", 0.6667, 0.1667, 0.3736], ["N", 0.8333, 0.5, 0.3736], ["N", 0.0, 0.8333, 0.3736], ["N", 1.0, 0.3333, 0.3736], ["H", 0.3333, 1.0, 0.3512], ["H", 0.1667, 0.1667, 0.3512], ["H", 0.3333, 0.5, 0.3512], ["H", 0.5, 0.8333, 0.3512], ["H", 0.6667, 0.6667, 0.3512], ["H", 0.6667, 0.1667, 0.3512], ["H", 0.8333, 0.5, 0.3512], ["H", 0.0, 0.8333, 0.3512], ["H", 1.0, 0.3333, 0.3512], ["Ga", 0.0027, 0.5023, 0.0007], ["Ga", 0.1625, 0.8358, 0.9973], ["Ga", 0.0107, 0.0024, 0.0003], ["Ga", 0.1634, 0.3269, 0.9974], ["Ga", 0.3344, 0.6693, 0.0024], ["Ga", 0.3343, 0.168, 0.0019], ["Ga", 0.501, 0.5056, 0.0004], ["Ga", 0.6663, 0.8341, 0.9998], ["Ga", 0.5018, 0.0045, 0.0004], ["Ga", 0.6677, 0.3398, 0.0022], ["Ga", 0.8363, 0.6727, 0.9982], ["Ga", 0.8386, 0.1755, 0.9976], ["N", 0.1671, 0.6699, 0.0143], ["N", 0.332, 0.9984, 0.0135], ["N", 0.1705, 0.1702, 0.0155], ["N", 0.3296, 0.4967, 0.0131], ["N", 0.5017, 0.8384, 0.0148], ["N", 0.5001, 0.3382, 0.0151], ["N", 0.6698, 0.6706, 0.0144], ["N", 0.8382, 0.005, 0.0111], ["N", 0.6714, 0.1721, 0.0138], ["N", 0.8366, 0.5054, 0.0134], ["N", 0.9984, 0.831, 0.0147], ["N", 0.0032, 0.3353, 0.0136], ["Ga", 0.1665, 0.6677, 0.0568], ["Ga", 0.3323, 0.9987, 0.0566], ["Ga", 0.1671, 0.1675, 0.0574], ["Ga", 0.3322, 0.4982, 0.0565], ["Ga", 0.5005, 0.8343, 0.0573], ["Ga", 0.4997, 0.3341, 0.0575], ["Ga", 0.6678, 0.6673, 0.0568], ["Ga", 0.8345, 0.001, 0.0557], ["Ga", 0.6679, 0.1673, 0.0568], ["Ga", 0.8344, 0.5018, 0.0568], ["Ga", 0.9999, 0.8324, 0.0568], ["Ga", 0.0009, 0.3333, 0.0565], ["N", 0.0, 0.5, 0.071], ["N", 0.1667, 0.8333, 0.071], ["N", 0.0, 0.0, 0.071], ["N", 0.1667, 0.3333, 0.071], ["N", 0.3333, 0.6667, 0.071], ["N", 0.3333, 0.1667, 0.071], ["N", 0.5, 0.5, 0.071], ["N", 0.6667, 0.8333, 0.071], ["N", 0.5, 0.0, 0.071], ["N", 0.6667, 0.3333, 0.071], ["N", 0.8333, 0.6667, 0.071], ["N", 0.8333, 0.1667, 0.071], ["Ga", 0.0, 0.5, 0.114], ["Ga", 0.1667, 0.8333, 0.114], ["Ga", 0.0, 0.0, 0.114], ["Ga", 0.1667, 0.3333, 0.114], ["Ga", 0.3333, 0.6667, 0.114], ["Ga", 0.3333, 0.1667, 0.114], ["Ga", 0.5, 0.5, 0.114], ["Ga", 0.6667, 0.8333, 0.114], ["Ga", 0.5, 0.0, 0.114], ["Ga", 0.6667, 0.3333, 0.114], ["Ga", 0.8333, 0.6667, 0.114], ["Ga", 0.8333, 0.1667, 0.114], ["N", 0.1667, 0.6667, 0.128], ["N", 0.3333, 1.0, 0.128], ["N", 0.1667, 0.1667, 0.128], ["N", 0.3333, 0.5, 0.128], ["N", 0.5, 0.8333, 0.128], ["N", 0.5, 0.3333, 0.128], ["N", 0.6667, 0.6667, 0.128], ["N", 0.8333, 1.0, 0.128], ["N", 0.6667, 0.1667, 0.128], ["N", 0.8333, 0.5, 0.128], ["N", 0.0, 0.8333, 0.128], ["N", 1.0, 0.3333, 0.128], ["Ga", 0.1667, 0.6667, 0.1709], ["Ga", 0.3333, 1.0, 0.1709], ["Ga", 0.1667, 0.1667, 0.1709], ["Ga", 0.3333, 0.5, 0.1709], ["Ga", 0.5, 0.8333, 0.1709], ["Ga", 0.5, 0.3333, 0.1709], ["Ga", 0.6667, 0.6667, 0.1709], ["Ga", 0.8333, 1.0, 0.1709], ["Ga", 0.6667, 0.1667, 0.1709], ["Ga", 0.8333, 0.5, 0.1709], ["Ga", 0.0, 0.8333, 0.1709], ["Ga", 1.0, 0.3333, 0.1709], ["N", 0.0, 0.5, 0.185], ["N", 0.1667, 0.8333, 0.185], ["N", 0.0, 0.0, 0.185], ["N", 0.1667, 0.3333, 0.185], ["N", 0.3333, 0.6667, 0.185], ["N", 0.3333, 0.1667, 0.185], ["N", 0.5, 0.5, 0.185], ["N", 0.6667, 0.8333, 0.185], ["N", 0.5, 0.0, 0.185], ["N", 0.6667, 0.3333, 0.185], ["N", 0.8333, 0.6667, 0.185], ["N", 0.8333, 0.1667, 0.185], ["Ga", 0.0, 0.5, 0.2279], ["Ga", 0.1667, 0.8333, 0.2279], ["Ga", 0.0, 0.0, 0.2279], ["Ga", 0.1667, 0.3333, 0.2279], ["Ga", 0.3333, 0.6667, 0.2279], ["Ga", 0.3333, 0.1667, 0.2279], ["Ga", 0.5, 0.5, 0.2279], ["Ga", 0.6667, 0.8333, 0.2279], ["Ga", 0.5, 0.0, 0.2279], ["Ga", 0.6667, 0.3333, 0.2279], ["Ga", 0.8333, 0.6667, 0.2279], ["Ga", 0.8333, 0.1667, 0.2279], ["N", 0.1667, 0.6667, 0.242], ["N", 0.3333, 1.0, 0.242], ["N", 0.1667, 0.1667, 0.242], ["N", 0.3333, 0.5, 0.242], ["N", 0.5, 0.8333, 0.242], ["N", 0.5, 0.3333, 0.242], ["N", 0.6667, 0.6667, 0.242], ["N", 0.8333, 1.0, 0.242], ["N", 0.6667, 0.1667, 0.242], ["N", 0.8333, 0.5, 0.242], ["N", 0.0, 0.8333, 0.242], ["N", 1.0, 0.3333, 0.242], ["H", 0.3333, 1.0, 0.2643], ["H", 0.1667, 0.1667, 0.2643], ["H", 0.3333, 0.5, 0.2643], ["H", 0.5, 0.8333, 0.2643], ["H", 0.6667, 0.6667, 0.2643], ["H", 0.6667, 0.1667, 0.2643], ["H", 0.8333, 0.5, 0.2643], ["H", 0.0, 0.8333, 0.2643], ["H", 1.0, 0.3333, 0.2643], ["Al", 0.5286, 0.215, 0.8391], ["Al", 0.0337, 0.3381, 0.6715], ["Al", 0.2119, 0.6657, 0.8364], ["O", 0.0746, 0.0731, 0.7419], ["O", 0.5759, 0.4953, 0.7564], ["O", 0.4267, 0.9305, 0.767], ["O", 0.3483, 0.8111, 0.6918], ["O", 0.7626, 0.2331, 0.7039], ["O", 0.2089, 0.6648, 0.7542], ["O", 0.528, 0.0489, 0.96], ["O", 0.9095, 0.0902, 0.8522], ["O", 0.464, 0.4652, 0.6564], ["O", 0.0458, 0.0691, 0.9182], ["Al", 0.9521, 0.879, 0.7409], ["Al", 0.2326, 0.7984, 0.7808], ["Al", 0.4278, 0.4297, 0.895], ["Al", 0.6281, 0.5421, 0.8504], ["O", 0.8436, 0.8395, 0.889], ["O", 0.036, 0.611, 0.7039], ["O", 0.9904, 0.7592, 0.7569], ["Al", 0.8103, 0.9714, 0.8804], ["O", 0.1558, 0.811, 0.6571], ["Al", 0.8429, 0.1327, 0.716], ["Sc", 0.7224, 0.0923, 0.8345], ["Al", 0.5113, 0.1915, 0.947], ["O", 0.5269, 0.5449, 0.9601], ["O", 0.6453, 0.9127, 0.8616], ["O", 0.8488, 0.1524, 0.7545], ["Al", 0.4753, 0.7646, 0.679], ["O", 0.5236, 0.4918, 0.8178], ["O", 0.1909, 0.6554, 0.9094], ["O", 0.3197, 0.2461, 0.9091], ["O", 0.3272, 0.7262, 0.8041], ["O", 0.6867, 0.3301, 0.6548], ["Al", 0.5092, 0.7457, 0.8752], ["Al", 0.1445, 0.1498, 0.7067], ["Al", 0.694, 0.1785, 0.6672], ["O", 0.1786, 0.3498, 0.6531], ["O", 0.9266, 0.4529, 0.7534], ["O", 0.5244, 0.1781, 0.9082], ["O", 0.2025, 0.2058, 0.8179], ["Al", 0.1736, 0.6559, 0.9473], ["O", 0.0216, 0.5005, 0.9597], ["O", 0.6259, 0.8237, 0.9605], ["O", 0.4697, 0.6285, 0.7016], ["O", 0.8866, 0.8244, 0.703], ["Al", 0.2205, 0.9571, 0.8354], ["O", 0.301, 0.3951, 0.8647], ["O", 0.8574, 0.2038, 0.6532], ["O", 0.6381, 0.8108, 0.6571], ["O", 0.8535, 0.2055, 0.9563], ["Al", 0.0164, 0.8468, 0.6742], ["Al", 0.636, 0.2646, 0.7241], ["O", 0.3046, 0.3104, 0.7006], ["O", 0.8056, 0.0599, 0.9115], ["O", 0.0747, 0.6624, 0.8029], ["O", 0.9422, 0.9425, 0.6538], ["O", 0.7073, 0.2749, 0.8562], ["O", 0.5143, 0.7967, 0.9124], ["O", 0.33, 0.6457, 0.6543], ["O", 0.046, 0.9266, 0.8424], ["O", 0.8109, 0.6108, 0.8489], ["Al", 0.8112, 0.9945, 0.7752], ["O", 0.78, 0.4883, 0.7952], ["O", 0.5404, 0.0243, 0.656], ["O", 0.8083, 0.3995, 0.912], ["O", 0.786, 0.8501, 0.7544], ["O", 0.0142, 0.4886, 0.6554], ["Sc", 0.1978, 0.4876, 0.8867], ["Al", 0.9763, 0.1764, 0.9299], ["Al", 0.6578, 0.3445, 0.8923], ["Sc", 0.9949, 0.8589, 0.93], ["O", 0.675, 0.4238, 0.7066], ["O", 0.2681, 0.9639, 0.7982], ["Al", 0.3319, 0.3857, 0.8277], ["Sc", 0.3439, 0.9933, 0.6821], ["Sc", 0.88, 0.4472, 0.8353], ["O", 0.7338, 0.9691, 0.7019], ["O", 0.8748, 0.6708, 0.657], ["O", 0.5403, 0.072, 0.821], ["Al", 0.0333, 0.0766, 0.8309], ["O", 0.3566, 0.1798, 0.9611], ["O", 0.0293, 0.3385, 0.9115], ["O", 0.3288, 0.6664, 0.9617], ["O", 0.5583, 0.6161, 0.8727], ["O", 0.6378, 0.2192, 0.7607], ["O", 0.0088, 0.2012, 0.6985], ["Al", 0.0928, 0.5205, 0.7321], ["O", 0.3617, 0.5227, 0.9151], ["O", 0.3404, 0.6655, 0.8604], ["Al", 0.9156, 0.3708, 0.9336], ["Sc", 0.8506, 0.5117, 0.6822], ["O", 0.0028, 0.7394, 0.8956], ["Al", 0.7967, 0.8883, 0.6791], ["Al", 0.9389, 0.6027, 0.7759], ["O", 0.1326, 0.2604, 0.9586], ["Al", 0.4938, 0.8373, 0.7861], ["O", 0.9639, 0.0698, 0.7954], ["Al", 0.6651, 0.5189, 0.9455], ["Al", 0.5973, 0.4332, 0.7896], ["Al", 0.4681, 0.0867, 0.787], ["Al", 0.8171, 0.2882, 0.7719], ["O", 0.1387, 0.7863, 0.9583], ["O", 0.1689, 0.4892, 0.6962], ["O", 0.4684, 0.6889, 0.7656], ["O", 0.1573, 0.002, 0.692], ["O", 0.0865, 0.9931, 0.9651], ["Al", 0.4668, 0.6597, 0.9409], ["O", 0.2384, 0.957, 0.9081], ["O", 0.3558, 0.1018, 0.8549], ["Sc", 0.6324, 0.972, 0.9351], ["O", 0.2637, 0.4417, 0.7995], ["Sc", 0.1289, 0.2455, 0.7769], ["Sc", 0.5941, 0.6597, 0.7399], ["Al", 0.9227, 0.7733, 0.8664], ["Al", 0.3246, 0.4681, 0.681], ["Al", 0.2835, 0.5698, 0.774], ["O", 0.0691, 0.5075, 0.8508], ["O", 0.8499, 0.2783, 0.8088], ["O", 0.5996, 0.4586, 0.9107], ["Al", 0.1791, 0.7913, 0.8926], ["O", 0.6666, 0.9476, 0.7973], ["O", 0.4936, 0.2539, 0.8013], ["Al", 0.1809, 0.6546, 0.6779], ["O", 0.1535, 0.4133, 0.752], ["O", 0.4783, 0.1554, 0.7063], ["O", 0.6448, 0.3563, 0.9616], ["O", 0.3735, 0.1562, 0.654], ["O", 0.548, 0.3618, 0.8622], ["Sc", 0.4823, 0.3206, 0.6815], ["Al", 0.3509, 0.119, 0.8936], ["O", 0.8232, 0.6712, 0.9566], ["O", 0.21, 0.8111, 0.8537], ["Al", 0.2016, 0.1584, 0.9416]]}, "structure_after_r2scan": {"lattice_angstrom": [[9.567, 5.524, 0.0], [-9.567, 5.524, 0.0], [0.0, 0.0, 45.581]], "sites_fractional": [["Ga", 0.9998, 0.495, 0.6147], ["Ga", 0.1652, 0.8281, 0.6157], ["Ga", 0.9926, 0.9944, 0.6153], ["Ga", 0.172, 0.3335, 0.6137], ["Ga", 0.3315, 0.6604, 0.6139], ["Ga", 0.3356, 0.1627, 0.6158], ["Ga", 0.4962, 0.4952, 0.6172], ["Ga", 0.6608, 0.8277, 0.6164], ["Ga", 0.5034, 0.0006, 0.6158], ["Ga", 0.6671, 0.3328, 0.6142], ["Ga", 0.8372, 0.6658, 0.6168], ["Ga", 0.8382, 0.1691, 0.6131], ["N", 0.1654, 0.6632, 0.6013], ["N", 0.3332, 0.9939, 0.6019], ["N", 0.165, 0.1604, 0.6026], ["N", 0.3366, 0.4988, 0.6], ["N", 0.4981, 0.8312, 0.6017], ["N", 0.5002, 0.3321, 0.6013], ["N", 0.6673, 0.6632, 0.6034], ["N", 0.8276, 0.996, 0.6016], ["N", 0.6684, 0.1663, 0.6007], ["N", 0.835, 0.4996, 0.6015], ["N", 0.001, 0.832, 0.6015], ["N", 0.0045, 0.3329, 0.5999], ["Ga", 0.1665, 0.6665, 0.5585], ["Ga", 0.3334, 0.999, 0.5589], ["Ga", 0.1666, 0.1655, 0.559], ["Ga", 0.3344, 0.5, 0.558], ["Ga", 0.5001, 0.8336, 0.5588], ["Ga", 0.5, 0.3337, 0.5588], ["Ga", 0.6667, 0.6657, 0.5596], ["Ga", 0.8323, 0.9991, 0.5585], ["Ga", 0.6665, 0.1666, 0.5582], ["Ga", 0.8337, 0.5004, 0.5587], ["Ga", 0.0002, 0.8329, 0.5587], ["Ga", 0.0009, 0.3338, 0.5578], ["N", 0.0, 0.5, 0.5445], ["N", 0.1667, 0.8333, 0.5445], ["N", 0.0, 0.0, 0.5445], ["N", 0.1667, 0.3333, 0.5445], ["N", 0.3333, 0.6667, 0.5445], ["N", 0.3333, 0.1667, 0.5445], ["N", 0.5, 0.5, 0.5445], ["N", 0.6667, 0.8333, 0.5445], ["N", 0.5, 0.0, 0.5445], ["N", 0.6667, 0.3333, 0.5445], ["N", 0.8333, 0.6667, 0.5445], ["N", 0.8333, 0.1667, 0.5445], ["Ga", 0.0, 0.5, 0.5016], ["Ga", 0.1667, 0.8333, 0.5016], ["Ga", 0.0, 0.0, 0.5016], ["Ga", 0.1667, 0.3333, 0.5016], ["Ga", 0.3333, 0.6667, 0.5016], ["Ga", 0.3333, 0.1667, 0.5016], ["Ga", 0.5, 0.5, 0.5016], ["Ga", 0.6667, 0.8333, 0.5016], ["Ga", 0.5, 0.0, 0.5016], ["Ga", 0.6667, 0.3333, 0.5016], ["Ga", 0.8333, 0.6667, 0.5016], ["Ga", 0.8333, 0.1667, 0.5016], ["N", 0.1667, 0.6667, 0.4876], ["N", 0.3333, 1.0, 0.4876], ["N", 0.1667, 0.1667, 0.4876], ["N", 0.3333, 0.5, 0.4876], ["N", 0.5, 0.8333, 0.4876], ["N", 0.5, 0.3333, 0.4876], ["N", 0.6667, 0.6667, 0.4876], ["N", 0.8333, 1.0, 0.4876], ["N", 0.6667, 0.1667, 0.4876], ["N", 0.8333, 0.5, 0.4876], ["N", 0.0, 0.8333, 0.4876], ["N", 1.0, 0.3333, 0.4876], ["Ga", 0.1667, 0.6667, 0.4446], ["Ga", 0.3333, 1.0, 0.4446], ["Ga", 0.1667, 0.1667, 0.4446], ["Ga", 0.3333, 0.5, 0.4446], ["Ga", 0.5, 0.8333, 0.4446], ["Ga", 0.5, 0.3333, 0.4446], ["Ga", 0.6667, 0.6667, 0.4446], ["Ga", 0.8333, 1.0, 0.4446], ["Ga", 0.6667, 0.1667, 0.4446], ["Ga", 0.8333, 0.5, 0.4446], ["Ga", 0.0, 0.8333, 0.4446], ["Ga", 1.0, 0.3333, 0.4446], ["N", 0.0, 0.5, 0.4306], ["N", 0.1667, 0.8333, 0.4306], ["N", 0.0, 0.0, 0.4306], ["N", 0.1667, 0.3333, 0.4306], ["N", 0.3333, 0.6667, 0.4306], ["N", 0.3333, 0.1667, 0.4306], ["N", 0.5, 0.5, 0.4306], ["N", 0.6667, 0.8333, 0.4306], ["N", 0.5, 0.0, 0.4306], ["N", 0.6667, 0.3333, 0.4306], ["N", 0.8333, 0.6667, 0.4306], ["N", 0.8333, 0.1667, 0.4306], ["Ga", 0.0, 0.5, 0.3876], ["Ga", 0.1667, 0.8333, 0.3876], ["Ga", 0.0, 0.0, 0.3876], ["Ga", 0.1667, 0.3333, 0.3876], ["Ga", 0.3333, 0.6667, 0.3876], ["Ga", 0.3333, 0.1667, 0.3876], ["Ga", 0.5, 0.5, 0.3876], ["Ga", 0.6667, 0.8333, 0.3876], ["Ga", 0.5, 0.0, 0.3876], ["Ga", 0.6667, 0.3333, 0.3876], ["Ga", 0.8333, 0.6667, 0.3876], ["Ga", 0.8333, 0.1667, 0.3876], ["N", 0.1667, 0.6667, 0.3736], ["N", 0.3333, 1.0, 0.3736], ["N", 0.1667, 0.1667, 0.3736], ["N", 0.3333, 0.5, 0.3736], ["N", 0.5, 0.8333, 0.3736], ["N", 0.5, 0.3333, 0.3736], ["N", 0.6667, 0.6667, 0.3736], ["N", 0.8333, 1.0, 0.3736], ["N", 0.6667, 0.1667, 0.3736], ["N", 0.8333, 0.5, 0.3736], ["N", 0.0, 0.8333, 0.3736], ["N", 1.0, 0.3333, 0.3736], ["H", 0.3333, 1.0, 0.3512], ["H", 0.1667, 0.1667, 0.3512], ["H", 0.3333, 0.5, 0.3512], ["H", 0.5, 0.8333, 0.3512], ["H", 0.6667, 0.6667, 0.3512], ["H", 0.6667, 0.1667, 0.3512], ["H", 0.8333, 0.5, 0.3512], ["H", 0.0, 0.8333, 0.3512], ["H", 1.0, 0.3333, 0.3512], ["Ga", 0.0014, 0.5027, 0.0009], ["Ga", 0.1619, 0.8357, 0.9979], ["Ga", 0.0086, 0.0021, 0.0003], ["Ga", 0.1619, 0.3272, 0.9977], ["Ga", 0.3328, 0.6695, 0.0025], ["Ga", 0.3325, 0.1685, 0.002], ["Ga", 0.4996, 0.5061, 0.0005], ["Ga", 0.6646, 0.8344, 0.9998], ["Ga", 0.5002, 0.0049, 0.0006], ["Ga", 0.6657, 0.3397, 0.0021], ["Ga", 0.8348, 0.6729, 0.9982], ["Ga", 0.8372, 0.1764, 0.9979], ["N", 0.1658, 0.6697, 0.0146], ["N", 0.3311, 0.9995, 0.0138], ["N", 0.1686, 0.1699, 0.0155], ["N", 0.3286, 0.4974, 0.0133], ["N", 0.5001, 0.8386, 0.0148], ["N", 0.4986, 0.3386, 0.0152], ["N", 0.6687, 0.6712, 0.0144], ["N", 0.8367, 0.0055, 0.0112], ["N", 0.6699, 0.1725, 0.0139], ["N", 0.8349, 0.5053, 0.0134], ["N", 0.9973, 0.8312, 0.0147], ["N", 0.0022, 0.3361, 0.0138], ["Ga", 0.1663, 0.6676, 0.0569], ["Ga", 0.3323, 0.9989, 0.0567], ["Ga", 0.1669, 0.1675, 0.0574], ["Ga", 0.332, 0.4983, 0.0565], ["Ga", 0.5003, 0.8344, 0.0572], ["Ga", 0.4994, 0.3342, 0.0575], ["Ga", 0.6677, 0.6675, 0.0568], ["Ga", 0.8342, 0.0011, 0.0557], ["Ga", 0.6677, 0.1674, 0.0568], ["Ga", 0.8341, 0.5018, 0.0566], ["Ga", 0.9996, 0.8323, 0.0568], ["Ga", 0.0008, 0.3334, 0.0565], ["N", 0.0, 0.5, 0.071], ["N", 0.1667, 0.8333, 0.071], ["N", 0.0, 0.0, 0.071], ["N", 0.1667, 0.3333, 0.071], ["N", 0.3333, 0.6667, 0.071], ["N", 0.3333, 0.1667, 0.071], ["N", 0.5, 0.5, 0.071], ["N", 0.6667, 0.8333, 0.071], ["N", 0.5, 0.0, 0.071], ["N", 0.6667, 0.3333, 0.071], ["N", 0.8333, 0.6667, 0.071], ["N", 0.8333, 0.1667, 0.071], ["Ga", 0.0, 0.5, 0.114], ["Ga", 0.1667, 0.8333, 0.114], ["Ga", 0.0, 0.0, 0.114], ["Ga", 0.1667, 0.3333, 0.114], ["Ga", 0.3333, 0.6667, 0.114], ["Ga", 0.3333, 0.1667, 0.114], ["Ga", 0.5, 0.5, 0.114], ["Ga", 0.6667, 0.8333, 0.114], ["Ga", 0.5, 0.0, 0.114], ["Ga", 0.6667, 0.3333, 0.114], ["Ga", 0.8333, 0.6667, 0.114], ["Ga", 0.8333, 0.1667, 0.114], ["N", 0.1667, 0.6667, 0.128], ["N", 0.3333, 1.0, 0.128], ["N", 0.1667, 0.1667, 0.128], ["N", 0.3333, 0.5, 0.128], ["N", 0.5, 0.8333, 0.128], ["N", 0.5, 0.3333, 0.128], ["N", 0.6667, 0.6667, 0.128], ["N", 0.8333, 1.0, 0.128], ["N", 0.6667, 0.1667, 0.128], ["N", 0.8333, 0.5, 0.128], ["N", 0.0, 0.8333, 0.128], ["N", 1.0, 0.3333, 0.128], ["Ga", 0.1667, 0.6667, 0.1709], ["Ga", 0.3333, 1.0, 0.1709], ["Ga", 0.1667, 0.1667, 0.1709], ["Ga", 0.3333, 0.5, 0.1709], ["Ga", 0.5, 0.8333, 0.1709], ["Ga", 0.5, 0.3333, 0.1709], ["Ga", 0.6667, 0.6667, 0.1709], ["Ga", 0.8333, 1.0, 0.1709], ["Ga", 0.6667, 0.1667, 0.1709], ["Ga", 0.8333, 0.5, 0.1709], ["Ga", 0.0, 0.8333, 0.1709], ["Ga", 1.0, 0.3333, 0.1709], ["N", 0.0, 0.5, 0.185], ["N", 0.1667, 0.8333, 0.185], ["N", 0.0, 0.0, 0.185], ["N", 0.1667, 0.3333, 0.185], ["N", 0.3333, 0.6667, 0.185], ["N", 0.3333, 0.1667, 0.185], ["N", 0.5, 0.5, 0.185], ["N", 0.6667, 0.8333, 0.185], ["N", 0.5, 0.0, 0.185], ["N", 0.6667, 0.3333, 0.185], ["N", 0.8333, 0.6667, 0.185], ["N", 0.8333, 0.1667, 0.185], ["Ga", 0.0, 0.5, 0.2279], ["Ga", 0.1667, 0.8333, 0.2279], ["Ga", 0.0, 0.0, 0.2279], ["Ga", 0.1667, 0.3333, 0.2279], ["Ga", 0.3333, 0.6667, 0.2279], ["Ga", 0.3333, 0.1667, 0.2279], ["Ga", 0.5, 0.5, 0.2279], ["Ga", 0.6667, 0.8333, 0.2279], ["Ga", 0.5, 0.0, 0.2279], ["Ga", 0.6667, 0.3333, 0.2279], ["Ga", 0.8333, 0.6667, 0.2279], ["Ga", 0.8333, 0.1667, 0.2279], ["N", 0.1667, 0.6667, 0.242], ["N", 0.3333, 1.0, 0.242], ["N", 0.1667, 0.1667, 0.242], ["N", 0.3333, 0.5, 0.242], ["N", 0.5, 0.8333, 0.242], ["N", 0.5, 0.3333, 0.242], ["N", 0.6667, 0.6667, 0.242], ["N", 0.8333, 1.0, 0.242], ["N", 0.6667, 0.1667, 0.242], ["N", 0.8333, 0.5, 0.242], ["N", 0.0, 0.8333, 0.242], ["N", 1.0, 0.3333, 0.242], ["H", 0.3333, 1.0, 0.2643], ["H", 0.1667, 0.1667, 0.2643], ["H", 0.3333, 0.5, 0.2643], ["H", 0.5, 0.8333, 0.2643], ["H", 0.6667, 0.6667, 0.2643], ["H", 0.6667, 0.1667, 0.2643], ["H", 0.8333, 0.5, 0.2643], ["H", 0.0, 0.8333, 0.2643], ["H", 1.0, 0.3333, 0.2643], ["Al", 0.5195, 0.2158, 0.839], ["Al", 0.0291, 0.3379, 0.6719], ["Al", 0.2042, 0.666, 0.8364], ["O", 0.0637, 0.0698, 0.7419], ["O", 0.5651, 0.495, 0.7564], ["O", 0.4172, 0.9312, 0.767], ["O", 0.3421, 0.8094, 0.6921], ["O", 0.7547, 0.2299, 0.7042], ["O", 0.1983, 0.6645, 0.7544], ["O", 0.5239, 0.0501, 0.9603], ["O", 0.9016, 0.0916, 0.8524], ["O", 0.4589, 0.4642, 0.6567], ["O", 0.0402, 0.0725, 0.918], ["Al", 0.943, 0.8773, 0.741], ["Al", 0.2211, 0.7977, 0.7809], ["Al", 0.4205, 0.4288, 0.8948], ["Al", 0.618, 0.5414, 0.85], ["O", 0.838, 0.842, 0.8895], ["O", 0.0294, 0.6116, 0.704], ["O", 0.983, 0.7594, 0.7574], ["Al", 0.8036, 0.9734, 0.8806], ["O", 0.1506, 0.8104, 0.6574], ["Al", 0.8371, 0.1312, 0.7164], ["Sc", 0.7139, 0.0934, 0.8344], ["Al", 0.5056, 0.1916, 0.9469], ["O", 0.5236, 0.5464, 0.9603], ["O", 0.6383, 0.9152, 0.8621], ["O", 0.8427, 0.1519, 0.7549], ["Al", 0.4687, 0.7632, 0.6792], ["O", 0.5122, 0.4903, 0.8177], ["O", 0.1856, 0.658, 0.9095], ["O", 0.3137, 0.2463, 0.9094], ["O", 0.3176, 0.7279, 0.8041], ["O", 0.6826, 0.3296, 0.655], ["Al", 0.5023, 0.7463, 0.875], ["Al", 0.1379, 0.1484, 0.7073], ["Al", 0.6902, 0.1785, 0.6672], ["O", 0.1739, 0.3503, 0.6534], ["O", 0.9171, 0.4518, 0.7534], ["O", 0.5164, 0.1777, 0.9081], ["O", 0.1906, 0.2071, 0.8179], ["Al", 0.1711, 0.6576, 0.9473], ["O", 0.0178, 0.5032, 0.9598], ["O", 0.6216, 0.8254, 0.9607], ["O", 0.4621, 0.6269, 0.7016], ["O", 0.88, 0.8223, 0.7032], ["Al", 0.2112, 0.9567, 0.8356], ["O", 0.2926, 0.3949, 0.8649], ["O", 0.8536, 0.2038, 0.6535], ["O", 0.633, 0.8108, 0.6574], ["O", 0.8508, 0.2095, 0.9568], ["Al", 0.0106, 0.8456, 0.6746], ["Al", 0.6289, 0.2627, 0.7244], ["O", 0.2977, 0.3092, 0.7009], ["O", 0.7996, 0.0609, 0.9121], ["O", 0.0624, 0.6578, 0.8032], ["O", 0.9379, 0.9423, 0.6542], ["O", 0.6991, 0.2779, 0.856], ["O", 0.508, 0.7955, 0.9125], ["O", 0.3242, 0.6449, 0.6544], ["O", 0.0369, 0.9263, 0.8429], ["O", 0.8007, 0.6098, 0.8492], ["Al", 0.801, 0.9917, 0.7754], ["O", 0.7694, 0.4894, 0.7951], ["O", 0.5366, 0.0244, 0.6564], ["O", 0.7995, 0.3994, 0.9124], ["O", 0.777, 0.847, 0.7549], ["O", 0.0092, 0.4879, 0.6557], ["Sc", 0.1919, 0.4897, 0.8867], ["Al", 0.9713, 0.1795, 0.93], ["Al", 0.6507, 0.3455, 0.892], ["Sc", 0.9874, 0.8626, 0.9288], ["O", 0.669, 0.4218, 0.7069], ["O", 0.2578, 0.9623, 0.7985], ["Al", 0.3207, 0.3863, 0.8277], ["Sc", 0.3371, 0.9916, 0.6827], ["Sc", 0.8741, 0.4505, 0.8346], ["O", 0.7288, 0.9664, 0.7028], ["O", 0.8704, 0.6704, 0.6572], ["O", 0.5314, 0.0729, 0.8212], ["Al", 0.0236, 0.0756, 0.831], ["O", 0.3501, 0.1775, 0.9613], ["O", 0.0238, 0.3417, 0.9119], ["O", 0.3246, 0.6647, 0.9619], ["O", 0.5516, 0.6173, 0.8725], ["O", 0.6312, 0.2182, 0.7609], ["O", 0.003, 0.2013, 0.6989], ["Al", 0.0841, 0.5201, 0.7322], ["O", 0.356, 0.5224, 0.9153], ["O", 0.3336, 0.6675, 0.8604], ["Al", 0.9096, 0.3735, 0.9338], ["Sc", 0.844, 0.5101, 0.6823], ["O", 0.9934, 0.7372, 0.8955], ["Al", 0.7913, 0.8872, 0.6794], ["Al", 0.9286, 0.6013, 0.7758], ["O", 0.1275, 0.2601, 0.9591], ["Al", 0.4836, 0.837, 0.7857], ["O", 0.9521, 0.0666, 0.7959], ["Al", 0.6608, 0.5191, 0.9453], ["Al", 0.5869, 0.4326, 0.7895], ["Al", 0.4578, 0.086, 0.7872], ["Al", 0.8097, 0.287, 0.7719], ["O", 0.1418, 0.7899, 0.959], ["O", 0.1626, 0.4891, 0.6966], ["O", 0.4577, 0.6873, 0.7658], ["O", 0.1516, 0.0002, 0.6927], ["O", 0.0776, 0.9919, 0.9644], ["Al", 0.4623, 0.659, 0.9408], ["O", 0.2278, 0.9567, 0.9079], ["O", 0.3468, 0.1016, 0.855], ["Sc", 0.6242, 0.9707, 0.9348], ["O", 0.2496, 0.4434, 0.8004], ["Sc", 0.1139, 0.2477, 0.7779], ["Sc", 0.5848, 0.66, 0.74], ["Al", 0.9127, 0.7721, 0.8665], ["Al", 0.3188, 0.4675, 0.6812], ["Al", 0.2727, 0.57, 0.7742], ["O", 0.0614, 0.5094, 0.8513], ["O", 0.8439, 0.2795, 0.8087], ["O", 0.5923, 0.4588, 0.9108], ["Al", 0.1699, 0.7908, 0.8925], ["O", 0.6563, 0.9468, 0.7972], ["O", 0.4844, 0.2536, 0.8012], ["Al", 0.1746, 0.6534, 0.678], ["O", 0.1435, 0.4135, 0.7523], ["O", 0.4697, 0.1545, 0.7071], ["O", 0.6382, 0.3561, 0.9619], ["O", 0.368, 0.1542, 0.6545], ["O", 0.5376, 0.3619, 0.8624], ["Sc", 0.4754, 0.319, 0.6819], ["Al", 0.3424, 0.1187, 0.8935], ["O", 0.819, 0.6712, 0.9568], ["O", 0.2008, 0.8107, 0.8538], ["Al", 0.1953, 0.158, 0.9416]]}, "definitions": "The barrier for holes is the channel's valence edge less the insulator's, and that for electrons is the insulator's conduction edge less the channel's. By our own rule, the glass's valence edge passes over one filled level for every 20 anions, which in oxides usually puts it 0.2 to 0.7 eV under the highest, and with nitrogen can put it further. Its conduction edge passes over up to as many empty levels that are spread over fewer than ten atoms.", "run_times": ["r²SCAN and HSE06 on the channel's crystal (4 atoms): 11 s on 16 vCPUs (Intel Xeon).", "melt, quench and vibrations of the glass with PET-MAD, 6 runs (125 atoms): 2,991 to 3,122 s each on 4 vCPUs (AMD EPYC).", "r²SCAN relaxation of the glass in the DFT code, 6 runs (125 atoms): 108 to 453 s each on 16 vCPUs (AMD EPYC, Intel Xeon).", "levels of the glass in the DFT code, once with HSE06 and twice with dielectric-dependent PBE0, 6 runs (125 atoms): 178 to 411 s each on 16 vCPUs (AMD EPYC, Intel Xeon).", "melt and quench of the insulator on the channel with PET-MAD, 10 runs (302 atoms): 1,037 to 1,952 s each on 16 vCPUs (AMD EPYC, Intel Xeon).", "r²SCAN relaxation of the stack in the DFT code, 10 runs (392 atoms): 285 to 1,495 s each on 16 vCPUs (AMD EPYC, Intel Xeon)."]}